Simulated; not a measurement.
{"material": "amorphous In₄₀Al₂₆Sn₂₁Zn₁₃ oxide", "family": "amorphous oxide semiconductors", "design": {"base": "In", "second": "Zn", "second_percent": 13, "third": "Al", "third_percent": 26, "fourth": "Sn", "fourth_percent": 21}, "nominal_atomic_percent": {"Al": 10.24, "In": 15.75, "O": 60.63, "Sn": 8.27, "Zn": 5.12}, "method": "One cell of this glass, which learned potentials quenched from the melt and DFT then relaxed. One cell's values scatter about the glass's. Springs kept the hot anions from pairing. So fast a quench leaves more disorder than a real glass has, and the composition may really crystallise or unmix. VASP then calculated the cells in r²SCAN+rVV10 at one k-point, without spin. A cell counts as relaxed if no force is over 0.15 eV/Å. A learned potential proposes how the ions follow a strain or a field, and directions in which it slides are pinned. That can leave one cell's modulus a fifth too high. The moduli are Voigt's averages, an upper bound. Neighbours are counted within 1.32 times the cation's usual distance to its three nearest anions, and their means are over the cations. The mean bond length averages each kind of bond's median. The formation energy is from the elements' crystals and molecules, whose runs had their own cutoff and k-meshes, with no correction. The electrons' responses are plain r²SCAN's. The spectrum is of independent electrons on a finer mesh, with the empty bands raised by HSE06's shift. Tauc's line is fitted where α is 30,000 to 200,000 per cm, and no gap is given where it ends well below the cells' lowest transitions. The index is at 633 nm, from ε∞ in a finite field, with that spectrum's dispersion.", "check_against_measurements": {"summary": "Against measurements on dense films and bulk glasses of oxides and oxynitrides, this method's mean error, and its root-mean-square error in a change, were: density 1% low and 5% (45 cases); Young's modulus 18% low and 21% (29 cases); index 1% high and 3% (34 cases); dielectric constant κ 3% low and 37% (76 cases); Tauc gap 13% low and 23% (31 cases, and 1 with no value). Over amorphous materials of all sorts, they were 1% high and 2% for 50 bond lengths, and 1% high and 13% for 53 coordination numbers. No formation energy or thermal conductivity was compared.", "properties": {"density": {"bar": "met", "least_change_taken_as_resolved": "12%"}, "Young's modulus": {"bar": "missed, with an error in a change of 21% (23% among films), against a bar of 11% and 64% for predicting no change", "least_change_taken_as_resolved": "26%"}, "refractive index": {"bar": "missed, with an error in a change of 4.1% among films, against a bar of 3.5% and 19% for predicting no change", "least_change_taken_as_resolved": "7%"}, "dielectric constant κ": {"bar": "missed, with an error in a change of 37% (45% among films), against a bar of 15% and 90% for predicting no change", "least_change_taken_as_resolved": "57%"}, "mean bond length": {"bar": "missed, with an error in a change of 2.7% among films, against a bar of 2% and 22% for predicting no change", "least_change_taken_as_resolved": "4%"}, "mean coordination number": {"bar": "missed, with an error in a change of 13% (15% among films), against a bar of 10% and 69% for predicting no change", "least_change_taken_as_resolved": "17%"}}}, "atoms_in_the_cell": {"Al": 10, "In": 16, "O": 60, "Sn": 8, "Zn": 5}, "density_g_per_cm3": 5.971, "youngs_modulus_gpa": 106.853, "mean_coordination": 5.359, "mean_bond_length_angstrom": 2.042, "formation_energy_ev_per_atom": -2.107, "bulk_modulus_gpa": 115.549, "shear_modulus_gpa": 39.697, "failures": [], "structure_from_the_learned_potential": {"cubic_cell_side_angstrom": 10.689, "positions_angstrom": {"Al": [[9.408, 5.87, 7.494], [8.786, 3.404, 10.104], [3.189, 3.994, 0.555], [8.349, 7.117, 5.176], [7.781, 1.645, 2.221], [3.272, 9.937, 1.064], [7.315, 10.376, 8.046], [2.32, 3.442, 3.236], [7.909, 4.34, 4.268], [5.649, 6.848, 3.402]], "In": [[0.339, 5.959, 4.896], [6.045, 4.467, 1.5], [0.129, 9.097, 6.086], [4.977, 1.653, 6.371], [1.318, 3.292, 6.24], [10.073, 8.619, 2.586], [0.886, 5.554, 9.89], [4.579, 4.62, 5.169], [8.848, 1.533, 5.073], [6.782, 9.581, 4.557], [3.593, 6.919, 0.561], [2.67, 1.237, 8.853], [2.768, 6.886, 7.605], [4.647, 1.443, 3.105], [3.293, 9.549, 5.777], [5.813, 1.43, 10.45]], "O": [[6.201, 2.379, 1.689], [7.939, 7.897, 0.719], [5.83, 3.707, 7.111], [4.347, 8.348, 7.347], [1.466, 9.975, 4.683], [10.076, 0.128, 2.562], [7.028, 9.128, 6.829], [2.438, 2.763, 10.325], [2.133, 7.367, 9.585], [1.91, 4.566, 4.514], [3.722, 0.228, 7.28], [6.492, 7.41, 4.989], [7.548, 10.689, 1.183], [8.985, 5.732, 4.205], [0.683, 7.211, 3.317], [6.487, 7.084, 9.07], [10.336, 4.128, 0.024], [8.936, 2.037, 0.804], [1.975, 7.75, 5.915], [7.116, 2.795, 9.652], [6.379, 5.087, 3.697], [8.757, 10.406, 9.104], [9.888, 6.706, 9.078], [4.583, 4.634, 10.324], [10.456, 8.978, 0.561], [8.767, 8.625, 4.233], [5.289, 6.352, 1.684], [9.359, 2.451, 8.479], [4.075, 6.484, 4.177], [6.008, 8.562, 2.835], [8.489, 3.132, 3.099], [7.806, 6.179, 6.666], [2.358, 4.964, 8.42], [4.664, 8.592, 10.678], [9.457, 0.043, 6.399], [8.21, 3.4, 5.751], [4.559, 2.148, 8.891], [8.462, 4.738, 8.658], [9.881, 7.286, 6.235], [4.582, 5.825, 7.043], [3.416, 3.313, 6.577], [2.757, 1.918, 4.064], [0.331, 0.754, 10.1], [2.877, 8.425, 1.888], [2.177, 0.425, 1.851], [2.824, 10.199, 10.019], [1.202, 1.759, 7.563], [3.74, 3.557, 2.174], [0.142, 2.067, 4.863], [7.448, 0.761, 3.78], [4.859, 10.563, 4.75], [7.003, 1.174, 7.074], [5.341, 2.73, 4.602], [0.914, 2.834, 2.347], [6.134, 10.324, 9.394], [7.897, 4.822, 0.569], [0.031, 4.901, 6.711], [4.829, 0.143, 1.363], [0.761, 9.691, 7.987], [2.183, 5.393, 0.88]], "Sn": [[6.132, 7.276, 7.121], [1.081, 0.874, 3.504], [8.065, 6.426, 10.045], [6.331, 9.063, 0.935], [9.419, 0.018, 0.378], [10.301, 0.709, 8.145], [4.26, 4.115, 8.344], [7.601, 3.093, 7.672]], "Zn": [[2.57, 7.418, 3.485], [4.408, 9.516, 8.9], [1.257, 1.789, 0.722], [9.906, 3.637, 1.856], [1.103, 9.034, 9.791]]}}, "structure_relaxed_by_dft": {"cubic_cell_side_angstrom": 10.65, "positions_angstrom": {"Al": [[9.402, 5.835, 7.476], [8.797, 3.342, 10.071], [3.236, 4.002, 0.574], [8.32, 7.055, 5.164], [7.77, 1.601, 2.216], [3.126, 10.037, 1.102], [7.319, 10.328, 8.014], [2.278, 3.434, 3.205], [7.845, 4.315, 4.294], [5.621, 6.818, 3.401]], "In": [[0.38, 5.948, 4.878], [6.085, 4.445, 1.507], [0.068, 9.063, 5.962], [4.951, 1.637, 6.371], [1.315, 3.232, 6.187], [9.839, 8.441, 2.46], [0.954, 5.492, 9.823], [4.479, 4.609, 5.122], [8.758, 1.523, 5.082], [6.742, 9.537, 4.59], [3.594, 6.944, 0.574], [2.629, 1.208, 8.904], [2.77, 6.861, 7.522], [4.636, 1.451, 3.116], [3.229, 9.556, 5.772], [5.802, 1.412, 10.426]], "O": [[6.193, 2.361, 1.69], [8.009, 7.822, 0.889], [5.808, 3.681, 7.112], [4.34, 8.317, 7.284], [1.448, 9.944, 4.616], [9.946, 0.061, 2.526], [7.016, 9.075, 6.809], [2.44, 2.82, 10.278], [2.174, 7.311, 9.514], [1.965, 4.551, 4.524], [3.677, 0.23, 7.287], [6.471, 7.358, 4.988], [7.519, 10.638, 1.137], [8.961, 5.685, 4.164], [0.624, 7.162, 3.237], [6.64, 7.099, 9.052], [10.402, 4.002, 0.001], [8.939, 2.023, 0.809], [1.946, 7.683, 5.809], [7.085, 2.836, 9.669], [6.344, 5.071, 3.694], [8.758, 10.324, 9.079], [9.931, 6.672, 9.07], [4.623, 4.62, 10.292], [10.457, 8.914, 0.508], [8.751, 8.577, 4.255], [5.318, 6.331, 1.67], [9.306, 2.394, 8.469], [4.027, 6.483, 4.136], [6.005, 8.532, 2.853], [8.4, 3.095, 3.126], [7.785, 6.099, 6.647], [2.357, 4.932, 8.336], [4.805, 8.424, 10.517], [9.377, 0.015, 6.38], [8.193, 3.4, 5.77], [4.534, 2.116, 8.892], [8.485, 4.719, 8.682], [9.842, 7.234, 6.232], [4.59, 5.796, 7.028], [3.404, 3.268, 6.56], [2.698, 1.899, 4.019], [0.37, 0.785, 10.034], [2.909, 8.474, 1.882], [2.018, 0.575, 1.736], [2.837, 10.093, 9.987], [1.199, 1.763, 7.565], [3.737, 3.549, 2.194], [0.103, 2.006, 4.847], [7.387, 0.727, 3.766], [4.82, 10.531, 4.754], [6.993, 1.168, 7.046], [5.322, 2.737, 4.603], [0.794, 2.968, 2.379], [6.133, 10.307, 9.342], [8.038, 4.803, 0.688], [0.045, 4.858, 6.677], [4.753, 0.144, 1.365], [0.785, 9.621, 7.877], [2.208, 5.396, 0.885]], "Sn": [[6.129, 7.223, 7.118], [1.0, 0.872, 3.416], [8.149, 6.408, 10.078], [6.317, 9.002, 0.953], [9.446, 0.007, 0.386], [10.281, 0.67, 8.093], [4.236, 4.072, 8.328], [7.57, 3.096, 7.677]], "Zn": [[2.51, 7.492, 3.492], [4.417, 9.478, 8.856], [0.895, 2.24, 0.556], [9.733, 3.841, 1.916], [1.108, 8.943, 9.684]]}}, "run_times": ["melt and quench on the learned potential PET-MAD-S 1.6 (with VASP's single points, to correct its pressure), 6 runs (99 to 102 atoms): 1,639 to 4,818 s each on 16 vCPUs (AMD EPYC, Intel Xeon).", "r²SCAN+rVV10 relaxation in VASP, 6 runs (99 to 102 atoms): 760 to 3,488 s each on 16 vCPUs (AMD EPYC).", "r²SCAN response to a field in VASP, 4 runs (99 to 102 atoms): 2,426 to 2,696 s each on 16 vCPUs (AMD EPYC, Intel Xeon).", "r²SCAN+rVV10 force constants in VASP, 4 runs (99 to 102 atoms): 1,421 to 1,941 s each on 16 vCPUs (AMD EPYC).", "r²SCAN+rVV10 elastic constants in VASP, 6 runs (99 to 102 atoms): 2,405 to 3,890 s each on 16 vCPUs (AMD EPYC, Intel Xeon).", "HSE06 levels in VASP, 4 runs (99 to 102 atoms): 196 to 434 s each on 16 vCPUs (AMD EPYC).", "r²SCAN optical spectrum in VASP, 4 runs (99 to 102 atoms): 1,431 to 1,547 s each on 16 vCPUs (AMD EPYC, Intel Xeon)."]}